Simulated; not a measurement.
{"formula": "CuFeAtO6", "space_group": "P4_2nm", "property": "magnetic ground state among collinear orders", "method": {"name": "r²SCAN+U (U = 3 eV on Cu and 2.5 eV on Fe)", "program": "dft", "known_error": "On oxides and halides with a U in our tests, it told rightly whether a magnet has a net moment or is an antiferromagnet in 158 of 184, missed measured ordered moments by 0.3 μB on average, and gave an order to 10 of 11 that really have none."}, "notes": ["The moments are spins alone, and a site's is that within a sphere whose radius is about 0.4 of its atom's shortest bond.", "A label such as O2 counts that element's sites, in the structure's order.", "The values with spin–orbit coupling rest on a further run, with no atom moved and the spins started along c. All the others leave it out.", "Nearly all the compounds of At from which the hull is built are copies of like elements' compounds, so a missing competing phase is likelier than usual.", "Spin–orbit coupling, left out unless a result names it, is strong in At. In our r²SCAN tests it raised four astatides' formation energies by 0.2 eV per At atom, lowered KAtF₄'s by as much, and narrowed the astatides' gaps by up to 0.9 eV."], "caution": "Some of these results are doubtful; see the notes after them.", "values": {"magnetic_order": "antiferromagnetic", "kind_of_order_is_decided_in_this_method": true, "net_moment_μB_per_formula_unit": 0.0, "site_moments_μB": {"Cu": [0.93, -0.93], "Fe": [3.89, -3.89], "At": [0.03, -0.03], "O2": [0.13, -0.13], "O3": [0.12, -0.12]}, "with_spin_orbit": {"sizes_of_spin_moments_μB": {"Cu": 0.92, "Fe": 3.88}}, "without_it_on_the_same_k_points": {"sizes_of_spin_moments_μB": {"Cu": 0.93, "Fe": 3.89}}, "list_of_orders": [{"order": "spins opposed in all of the Cu–Fe pairs at 3.14 Å, half at 3.66 Å and all at 6.33 Å (0.7 μB on Cu)", "energy_meV_per_magnetic_atom": -35}, {"order": "spins opposed in all of the Cu–Fe pairs at 3.14 Å, half at 3.66 Å and none at 6.33 Å (0.7 μB on Cu)", "energy_meV_per_magnetic_atom": -35}, {"order": "the ground state's order (spins opposed in none of the Cu–Fe pairs at 3.14 Å, all at 3.66 Å and none at 6.33 Å)", "energy_meV_per_magnetic_atom": -33}, {"order": "spins opposed in none of the Cu–Fe pairs at 3.14 Å, half at 3.66 Å and none at 6.33 Å", "energy_meV_per_magnetic_atom": -29}, {"order": "Cu opposed to Fe (spins opposed in all of the Cu–Fe pairs at 3.14 Å, all at 3.66 Å and all at 6.33 Å) (0.7 μB on Cu)", "energy_meV_per_magnetic_atom": -27}, {"order": "parallel spins", "energy_meV_per_magnetic_atom": 0}]}, "structure": {"cell": {"a": 4.689, "c": 9.342}, "sites": [["Cu", "2a", 0, 0, 0], ["Fe", "2a", 0, 0, 0.3328], ["At", "2a", 0, 0, 0.6671], ["O", "4c", 0.1989, 0.1989, 0.4972], ["O", "4c", 0.1987, 0.1987, 0.8402], ["O", "4c", 0.1877, 0.1877, 0.168]], "relaxed_in": "r²SCAN+U (U = 3 eV on Cu and 2.5 eV on Fe)", "starting_structure": "a guess, made by putting other elements into another crystal's structure, with its cell estimated from like compounds, by learned potentials and a fit to DFT's volumes"}, "ground_state": {"method": "r²SCAN+U", "program": "dft", "energy_above_hull_meV_per_atom": 114}, "notes_on_the_results": {"notes": ["By their coarse meshes of k-points, the list's energies can be several meV off.", "Spins are parallel out to 3.11 Å, and opposed in all of the Cu–Fe pairs at 3.67 Å and in none of the Cu–Cu pairs at 4.69 Å. The spins form alternating (100) layers, 2.3 Å apart.", "This is the lowest state found from 16 collinear starts. The list's distances and energies, per Cu or Fe atom, are from rougher runs with fewer k-points, on the structure relaxed from parallel spins. With the two compared states relaxed and with the full k-points, this state lies 85 meV per Cu or Fe atom below parallel spins. The order that is lowest in the list ends 15.6 meV per Cu or Fe atom above this one. The list leaves out further states, from −29 up.", "This order ends lower than in the list, after a relaxation that strains the crystal by up to 1.4% and shifts atoms by up to 0.09 Å.", "The electrons with a U may settle in several states, and this is the lowest that a search found in this cell. A run that starts from free atoms' orbitals, with high parallel spins, ends instead in another metallic state. Before DFT's relaxation, which may have begun from a structure that a learned potential had relaxed, that lies 26 meV per atom above the lowest state that a search of the orbitals finds.", "The crystal comes out as a metal with its U, which suits insulators: a U favours moments, and an order of charges or orbitals that would open a gap can be missed."]}}